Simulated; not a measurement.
{"formula": "C3H6NO5PZn", "space_group": "P2_1/c", "property": "band gap", "method": {"name": "HSE06, without phonons or spin–orbit coupling, but for the values that name the coupling", "program": "dft"}, "notes": ["Coordinates of k are in the reciprocal axes of the conventional cell."], "values": {"band_gap_eV": 6.58, "gap_type": "direct", "valence_top_at": "Γ", "conduction_bottom_at": "Γ", "least_direct_gap_eV": 6.58, "band_gap_with_spin_orbit_eV": 6.58}, "structure": {"cell": {"a": 8.161, "b": 9.777, "c": 8.71, "beta": 108.97}, "sites": [["N", "4e", 0.192, 0.0482, 0.4317], ["H", "4e", 0.1233, 0.5311, 0.6186], ["H", "4e", 0.1063, 0.5328, 0.8933], ["H", "4e", 0.1516, 0.1048, 0.513], ["H", "4e", 0.2237, 0.1085, 0.0554], ["H", "4e", 0.3098, 0.2049, 0.3395], ["H", "4e", 0.3104, 0.0062, 0.4948], ["Zn", "4e", 0.346, 0.6864, 0.3577], ["C", "4e", 0.0319, 0.2125, 0.2215], ["C", "4e", 0.2015, 0.1339, 0.2933], ["C", "4e", 0.2285, 0.0438, 0.1595], ["P", "4e", 0.4342, 0.5464, 0.7207], ["O", "4e", 0.0328, 0.1831, 0.6397], ["O", "4e", 0.0978, 0.6594, 0.2519], ["O", "4e", 0.4415, 0.6341, 0.5801], ["O", "4e", 0.4232, 0.5608, 0.2254], ["O", "4e", 0.4401, 0.6323, 0.8697]], "relaxed_in": "r²SCAN+rVV10", "starting_structure": "a measured one from the Crystallography Open Database"}, "ground_state": {"method": "r²SCAN+rVV10", "program": "dft", "energy_above_hull_meV_per_atom": 133, "band_gap_eV": 5.22, "magnetic_order": "none"}, "notes_on_the_results": {"notes": ["The valence bands are as high at the zone-boundary point k = (0.5, 0, 0), to within 0.01 eV.", "Spin–orbit coupling doesn't change the gap in r²SCAN on this structure, and so is taken not to change HSE06's."], "on_the_method": {"known_error": "In our tests on 19 crystals other than halides to which it gave over 6 eV, HSE06 missed the measured gap, mostly an edge of absorption, by 0.65 eV on average, and was usually too narrow."}}, "run_times": {"this_property": ["HSE06 single point with band energies (68 atoms, 8 k-points, bands at 5 k-points): 29 s on 32 vCPUs (AMD EPYC).", "r²SCAN single point, 2 runs (68 atoms): 11 s (16 k-points) and 22 s (60 k-points) on 16 vCPUs (AMD EPYC).", "r²SCAN single point with band energies, 2 runs (68 atoms, 16 k-points): 20 s (bands at 25 k-points) and 38 s (bands at 69 k-points) on 16 vCPUs (AMD EPYC).", "r²SCAN+SOC single point with band energies (68 atoms, 16 k-points, with a search for the band edges over many further k-points): 47 s on 16 vCPUs (AMD EPYC).", "Together these used 52 vCPU-minutes.", "Of these, the runs added for a study of the band edges with spin–orbit coupling (methods run: r²SCAN, r²SCAN+SOC) used 37 vCPU-minutes.", "A calculation may also rest on runs that weren't added for it."]}}